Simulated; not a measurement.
{"formula": "Cs2MoS4", "space_group": "Pnma", "property": "electric field gradients and quadrupole couplings", "method": {"name": "r²SCAN+rVV10", "program": "dft", "known_error": "In our tests on 74 crystals, 83 quadrupole couplings of various elements lay typically 10% from the measured ones, and within 25% four times in five, though small ones can be far off."}, "notes": ["The gradients are for atoms at rest. Vzz is the tensor's principal value of largest size. A coupling is the size of eQVzz/h, for the isotope's tabulated quadrupole moment Q (Stone, IAEA, INDC(NDS)-0833, 2021). A site's number counts its element's sites in the structure's order.", "The remaining notes are on the crystal's structure and ground state.", "The gap in r²SCAN+rVV10 is typically 20 to 30% too narrow, by our tests."], "caution": "Some of these results are doubtful; see the notes after them.", "structure": {"cell": {"a": 10.013, "b": 7.2, "c": 12.705}, "sites": [["Cs", "4c", 0.0377, 0.25, 0.168], ["Cs", "4c", 0.3405, 0.25, 0.8962], ["Mo", "4c", 0.2507, 0.25, 0.5786], ["S", "4c", 0.209, 0.25, 0.4097], ["S", "4c", 0.467, 0.25, 0.6073], ["S", "8d", 0.1611, 0.0034, 0.6492]], "relaxed_in": "r²SCAN+rVV10", "starting_structure": "a measured one from the Crystallography Open Database"}, "values": {"sites": {"Cs1": {"Vzz_1e21_V_per_m2": -4.32, "asymmetry": 0.02, "isotope": "133Cs", "quadrupole_coupling_size_MHz": 0.358, "highest_NQR_line_MHz": 0.077}, "Cs2": {"Vzz_1e21_V_per_m2": -1.49, "asymmetry": 0.95, "isotope": "133Cs", "quadrupole_coupling_size_MHz": 0.123, "highest_NQR_line_MHz": 0.024}, "Mo": {"Vzz_1e21_V_per_m2": -0.59, "asymmetry": 0.79, "isotope": "95Mo", "quadrupole_coupling_size_MHz": 0.316, "highest_NQR_line_MHz": 0.087}, "S1": {"Vzz_1e21_V_per_m2": 1.34, "asymmetry": 0.43, "Vzz_axis": "along c (towards a neighbouring Mo)", "isotope": "33S", "quadrupole_coupling_size_MHz": 2.25, "highest_NQR_line_MHz": 1.16}, "S2": {"Vzz_1e21_V_per_m2": 1.46, "asymmetry": 0.04, "Vzz_axis": "towards a neighbouring Mo", "isotope": "33S", "quadrupole_coupling_size_MHz": 2.45, "highest_NQR_line_MHz": 1.23}, "S3": {"Vzz_1e21_V_per_m2": 0.9, "asymmetry": 0.41, "Vzz_axis": "towards a neighbouring Mo", "isotope": "33S", "quadrupole_coupling_size_MHz": 1.51, "highest_NQR_line_MHz": 0.777}}}, "ground_state": {"method": "r²SCAN+rVV10", "program": "dft", "energy_above_hull_meV_per_atom": 0, "magnetic_order": "none"}, "notes_on_the_results": {"notes": ["By Löwdin's projections, S1's p orbital along the axis of Vzz holds 1.41 electrons, and the two across it 1.53 each on average; S2's p orbital along the axis of Vzz holds 1.42 electrons, and the two across it 1.54 each on average; S3's p orbital along the axis of Vzz holds 1.41 electrons, and the two across it 1.52 each on average. These counts move charge from anions to cations, so they compare only between sites with like neighbours, and to about 0.03 electron. In our tests an imbalance of under 0.2 electron followed the gradient poorly.", "Where the asymmetry is near 1, Vzz's sign and axis say little."]}, "run_times": {"this_property": ["r²SCAN+rVV10 single point with electric field gradients (28 atoms, 54 k-points): 18 s on 16 vCPUs (AMD EPYC).", "r²SCAN+rVV10 single point (28 atoms, 54 k-points): 33 s on 16 vCPUs (AMD EPYC).", "Together these used 14 vCPU-minutes."]}}